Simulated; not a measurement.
{"formula": "Cu2SnS3", "space_group": "Cc", "property": "relaxed structure and ground state", "method": {"name": "OFR2", "program": "VASP 6.6.1", "in_general": "The crystal is relaxed with density functional theory in VASP, a plane-wave PAW code, using OFR2, a meta-GGA functional that takes the density's Laplacian in place of the orbitals' kinetic energy, with spin. DFT starts from a learned potential's guess (PET-MAD or PET-OMat) where that lies near the starting structure, and from the starting structure too where the guess goes far. A few collinear magnetic orders are tried wherever a moment survives, and the relaxation keeps the starting symmetry unless such an order lowers it. All this is at 0 K, for perfectly ordered crystals, without zero-point energy, spin–orbit coupling, a Hubbard U or long-range dispersion forces. VASP gives the energies, forces and stresses, and our own optimiser moves the atoms and the cell, with the stress corrected for the finite cutoff. In our tests 14 of 17 magnets with up to four atoms gave a result, for 4 to 38 core-hours each, and most larger ones hadn't after three hours on 16 CPUs. Its stress missed its energy's slope by enough to move the volumes of elemental H, Mn and Fe by 4 to 5%, and its forces on Zr were noisy by up to 0.08 eV/Å. Two elements that it doesn't take here converged in it to energies that seem too low by over 0.1 eV per atom, and a compound could do the same.", "caveats": ["In our tests this functional took one or more elements, which it isn't run on, to energies that seem too low by over 0.1 eV per atom. A compound could do the same."]}, "values": {"volume_Å3_per_atom": 19.72, "density_g_per_cm3": 4.8, "formation_energy_eV_per_atom": -0.373, "band_gap_eV": 0.0, "magnetic_order": "none"}, "structure": {"cell": {"a": 6.611, "b": 11.45, "c": 6.638, "beta": 109.65}, "sites": [["Cu", "4a", 0, 0.0813, 0], ["Cu", "4a", 0.01, 0.2485, 0.4992], ["Sn", "4a", 0.0214, 0.4068, 0.0173], ["S", "4a", 0.3697, 0.0914, 0.1155], ["S", "4a", 0.375, 0.2624, 0.6362], ["S", "4a", 0.4094, 0.4151, 0.1365]], "relaxed_in": "OFR2", "starting_structure": "a measured one from the Crystallography Open Database", "before_relaxation": {"space_group": "Cc", "cell": {"a": 6.656, "b": 11.525, "c": 6.658, "beta": 109.51}, "sites": [["Cu", "4a", 0, 0.0832, 0], ["Cu", "4a", 0.0045, 0.2475, 0.4996], ["Sn", "4a", 0.007, 0.4147, 0.0023], ["S", "4a", 0.3563, 0.0905, 0.0967], ["S", "4a", 0.3751, 0.2679, 0.6327], ["S", "4a", 0.4043, 0.4104, 0.1094]]}}, "measured": ["Measured at an unlisted temperature: a = 6.656 Å, b = 11.525 Å, c = 6.658 Å and β = 109.51° (Kumar et al., Journal of Materials Chemistry A, 2021; COD 7246217). The relaxed volume is 1.7% smaller. In the measured cell, the relaxed fractional coordinates put every atom within 0.13 Å of its measured place."], "notes_on_the_results": {"notes": ["Relaxed Cu₂SnS₃: space group Cc, 12 atoms in the primitive cell, 19.72 Å³ per atom, 4.80 g/cm³", "Neighbours: Cu1 has 4 S (1 at 2.27, 2 at 2.28 and 1 at 2.31 Å) [CuS₄ tetrahedron, angles 103 to 115°]. Cu2 has 4 S (1 at 2.27, 2 at 2.28 and 1 at 2.30 Å) [CuS₄ tetrahedron, angles 108 to 114°]. Sn has 4 S at 2.41 to 2.52 Å [SnS₄ tetrahedron, angles 102 to 115°]. S1 has 2 Cu at 2.30 and 2.31 Å and 2 Sn at 2.51 and 2.52 Å. S2 has 3 Cu (1 at 2.27 and 2 at 2.28 Å) and 1 Sn at 2.41 Å. S3 has 3 Cu (1 at 2.27 and 2 at 2.28 Å) and 1 Sn at 2.42 Å. The shortest Cu–Sn distance is 3.67 Å, Cu–Cu 3.78 Å and Sn–Sn 3.95 Å.", "Formation energy: −0.373 eV per atom, from fcc Cu (space group Fm-3m), grey Sn (space group Fd-3m) and orthorhombic S₈ (space group Fddd).", "Magnetism: no moments. No lower state came from starting with parallel spins.", "Band gap (OFR2): none, or under 0.05 eV, as the valence and conduction bands touch or nearly do. They are at most 0.03 eV apart, and the search goes no further. The density of states at the Fermi level, averaged over about 0.1 eV, is under 0.02 per eV per atom."]}, "run_times": {"this_calculation": ["VASP, OFR2 single point (12 atoms, 3×3×3 k-mesh, spin-polarised, light settings): 2.8 min on 4 vCPUs (AMD EPYC).", "VASP, OFR2 single point, 3 runs (12 atoms): from 79 s (96 k-points, light settings) to 3.7 min (6×6×6 k-mesh) on 16 vCPUs (AMD EPYC), summing to 7.8 min.", "The learned potential PET-OMat, finite-difference Hessian to precondition DFT's relaxation (12 atoms): 12 s on 4 vCPUs (AMD EPYC).", "VASP, OFR2 relaxation (12 atoms, 84 k-points, 3 steps): 4.6 min on 16 vCPUs (AMD EPYC).", "VASP, OFR2 single point with band energies (12 atoms, 192 k-points, bands at 676 k-points): 17 min on 16 vCPUs (Intel Xeon).", "Together these used 8.1 vCPU-hours."]}}